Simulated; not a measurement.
{"formula": "NaAgF6", "space_group": "R-3", "property": "relaxed structure and formation energy", "method": {"name": "r²SCAN", "program": "dft", "known_error": "On oxides and halides in our tests, it missed measured formation enthalpies by 0.07 eV per atom and volumes by 1% on average. Its competing phases and elements may have used any of our builds. Put on one zero, their energies agreed within 0.13 meV per atom in nine of ten, but about one magnetic run in fifty ended in another state."}, "notes": ["A learned potential took the relaxation's first steps, and DFT finished it. No distortion of lower symmetry was looked for, except any that an order of spins or orbitals brings, so the crystal may be unstable against one.", "The hull is built from a list of measured and predicted phases of these elements, in the same method. Most of those were relaxed by a learned potential and then loosely by DFT, which in a few left the potential's cell as it was.", "In our tests the cohesive energies of 22 transition metals missed by 0.4 eV per atom on average, and a compound carries its elements' errors in proportion.", "The formation energy is relative to bcc Na, fcc Ag and F₂ molecules.", "Our list of phases has no other structure of this formula, so none was compared.", "In our tests on oxides and fluorides of Cu or Ag that is beyond divalent, the gap in r²SCAN was typically 45 to 65% narrower than HSE06's, which may itself be too wide."], "structure": {"cell": {"a": 5.122, "c": 14.635}, "sites": [["Na", "3a", 0, 0, 0], ["Ag", "3b", 0, 0, 0.5], ["F", "18f", 0.0231, 0.3787, 0.0913]], "relaxed_in": "r²SCAN", "before_relaxation": {"source": "a calculated one from the Alexandria database", "space_group": "R-3", "cell": {"a": 5.254, "c": 14.784}, "sites": [["Na", "3a", 0, 0, 0], ["Ag", "3b", 0, 0, 0.5], ["F", "18f", 0.021, 0.3813, 0.0902]]}}, "values": {"formation_energy_eV_per_atom": -1.436, "energy_above_hull_meV_per_atom": 0, "cohesive_energy_eV_per_atom": 2.59, "band_gap_eV": 2.08, "gap_is_direct": true, "least_direct_gap_eV": 2.08, "density_g_per_cm3": 3.67, "volume_Å3_per_atom": 13.85, "magnetic_order": "none", "dimensions_of_bonding": 3, "is_polar": false, "nearest_neighbours_Å": {"Ag–F": 1.89, "Na–F": 2.31}, "neighbours": {"Na": "6 F at 2.31 Å [NaF₆ octahedron]", "Ag": "6 F at 1.89 Å [AgF₆ octahedron]", "F": "1 Ag at 1.89 Å and 1 Na at 2.31 Å"}, "shortest_distances_of_other_pairs_Å": {"Na–Ag": 3.83}, "lowest_mixture_of_other_formulas": [{"formula": "NaAgF4", "space_group": "I4/mcm", "share_of_atoms": 0.75, "formation_energy_eV_per_atom": -1.89, "structure_is_from": "the Materials Project"}, {"formula": "F2", "space_group": "C2/c", "share_of_atoms": 0.25, "formation_energy_eV_per_atom": -0.048, "structure_is_from": "the Materials Project"}], "energy_above_that_mixture_meV_per_atom": -6}, "notes_on_the_results": {"notes": ["Through its 6 F, Na shares corners with 6 Ag. Through its 6 F, Ag shares corners with 6 Na.", "The relaxed crystal is itself among the listed phases, one from Alexandria.", "No moments survive from a start with parallel spins.", "The band gap is direct, at the zone-boundary point k = (0.5, 0, 0.5). The conduction bands are as low at a point near k = (0.3, 0.19, 0.87), to within 0.01 eV. Here k is in the reciprocal axes of the conventional cell."]}, "run_times": {"relaxation_and_ground_state": ["The learned potential PET-MAD, first guess at the structure, which DFT may not use (8 atoms): 8 s on 4 vCPUs (AMD EPYC).", "r²SCAN single point, 2 runs (8 atoms): 8 s (98 k-points, spin-polarised) and 16 s (432 k-points) on 4 vCPUs (AMD EPYC).", "r²SCAN relaxation (8 atoms, 98 k-points, 6 steps): 5 s on 4 vCPUs (AMD EPYC).", "r²SCAN single point with band energies, 2 runs (8 atoms, 98 k-points): 4 s (bands at 45 k-points) and 6 s (bands at 91 k-points) on 4 vCPUs (AMD EPYC).", "Together these used 3.1 vCPU-minutes."]}}